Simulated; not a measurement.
{"formula": "CsK2UF6", "space_group": "R3", "property": "effective masses", "method": {"name": "r²SCAN+U without spin–orbit coupling or phonons, as the bare bands' conductivity masses, averaged over each edge's carriers at 300 K", "program": "The DFT code and BoltzTraP2 26.3.1"}, "notes": ["A carrier's mass is the harmonic mean over directions.", "The distance to the next band is the least at one k-point, among the states within 0.1 eV of the edge.", "A density-of-states mass is that of one band with both spins which would hold as many carriers.", "The moments are held in their order, which a real crystal may have lost at 300 K. Another order, even of nearly the same energy, can halve or double a heavy mass.", "Values are capped at 50 mₑ. A heavier mass is only rough, and the interpolation's noise can make it far too light.", "These masses can depend strongly on the U, and with the same U two codes differed by a quarter in one of our tests. Real carriers in such a crystal may hop as small polarons, which are left out.", "In reality an actinide's 5f bands are much changed by spin–orbit coupling and by correlation, which are left out, so the figures for any edge that is made of them are only a rough guide.", "Coordinates of k are in the reciprocal axes of the conventional cell.", "The remaining notes are on the crystal's structure and ground state.", "The ground state's moments on uranium are the spins alone, without the orbital moments that spin–orbit coupling brings. The real moments on uranium, and their order, may be quite different, or they may vanish.", "In our tests on UO₂, CeO₂ and CeF₃, the gap in r²SCAN+U was about 1 to 3 eV too narrow (against the measured gaps in Chen and Kaltsoyannis, J. Phys. Chem. C 126, 11426, 2022; Lukens et al., Chemical Science, 2023; and Itoh et al., Journal of Luminescence, 2009).", "With spin–orbit coupling a gap in r²SCAN+U is usually too narrow, so it needn't be nearer the real one than the gap without.", "r²SCAN+U can choose the wrong magnetic order, or give one to a crystal that really has none."], "caution": "Some of these results are doubtful; see the notes after them.", "values": {"electron_mass_mₑ": 0.61, "electron_masses_by_direction_mₑ": {"in the ab plane": 0.63, "along c": 0.57}, "electron_density_of_states_mass_mₑ": 0.43, "effective_density_of_conduction_states_at_300_K_per_cm3": 7e+18, "conduction_bottom_at": "Γ", "distance_to_the_next_conduction_band_of_its_spin_eV": 1.69, "distance_to_the_conduction_bottom_of_the_other_spin_eV": 0.04, "hole_mass_mₑ": "over 50", "hole_masses_by_direction_mₑ": {"in the ab plane": "over 50", "along c": "over 50"}, "hole_density_of_states_mass_mₑ": "over 50", "valence_top_at": "zone-boundary point k = (0, 0.5, 1)", "distance_to_the_next_valence_band_of_its_spin_eV": 0.0, "distance_to_the_valence_top_of_the_other_spin_eV": "over 3"}, "structure": {"cell": {"a": 6.714, "c": 17.222}, "sites": [["Cs", "3a", 0, 0, 0], ["K", "3a", 0, 0, 0.2204], ["K", "3a", 0, 0, 0.7332], ["U", "3a", 0, 0, 0.5189], ["F", "9b", 0.0332, 0.3397, 0.1275], ["F", "9b", 0.1056, 0.7119, 0.2777]], "relaxed_in": "r²SCAN+U (U = 1 eV on uranium)", "starting_structure": "a calculated one from the Alexandria database"}, "ground_state": {"method": "r²SCAN+U", "program": "dft", "energy_above_hull_meV_per_atom": 54, "magnetic_order": "ferromagnetic", "kind_of_order_is_decided_in_this_method": false}, "notes_on_the_results": {"notes": ["Holes, whose edge lies at the zone-boundary point k = (0, 0.5, 1): 1000 mₑ in the ab plane and 990 along c, with a harmonic mean of 1000. Their density-of-states mass, that of one band with both spins which would hold as many carriers as all their valleys do, is 50 mₑ. At the edge's own wavevector, the next band of its spin lies 0.01 eV lower. Among the states within 0.1 eV of the edge, that vertical distance falls to zero. The other spin's edge lies about 5.73 eV lower.", "HSE06 puts the valence top at zone-boundary point k = (0, 0, 1.5), so the holes' masses may differ from these.", "The gap of these bands, 0.98 eV, is well under HSE06's, 1.65, so their edges may be other states than the real ones, or have other shapes.", "The remaining notes are on the crystal's structure and ground state.", "The magnetic order is undecided, since the lowest states are too close to rank with confidence."], "on_the_method": {"known_error": "We have no test on magnets or on bands as narrow as its holes', whose masses depend strongly on the functional and the U, and whose real carriers often hop as small polarons."}}, "run_times": {"this_property": ["r²SCAN+U single point with band energies, 6 runs (10 atoms, 6×6×6 k-mesh, spin-polarised): from 43 s (bands at 88 k-points) to 3.0 min (bands at 320 k-points) on 16 vCPUs (Intel Xeon), summing to 8.1 min.", "BoltzTraP2, band interpolation and Boltzmann transport (10 atoms, 5 bands, 182 irreducible k-points): 4 s on 4 vCPUs (Intel Xeon).", "Together these used 2.2 vCPU-hours."]}}